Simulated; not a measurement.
{"formula": "Ti3SnO", "space_group": "Cmcm", "property": "Bader charges", "method": {"name": "r²SCAN, with Bader's analysis of the density", "program": "our DFT code", "known_error": "In our tests on over 100 crystals, our DFT code's and VASP's mean charges of an element differed by 0.01 e in the median, and by about 0.3 e at most, in perchlorates, where our DFT code's match a calculation with all the electrons."}, "notes": ["Sites are numbered by element in the order of the structure's list, and are given only where an element's atoms differ by 0.05 e or more.", "A Bader charge is not an oxidation state: in a salt it's usually smaller, and in an alloy it also counts how the atoms share the space.", "Our own script averages the atoms' charges, and gives any maximum of the density on a bond between two like atoms of a non-metal or metalloid to those atoms.", "Electrons between the atoms, as in an electride, count as an atom's unless the density has a maximum there.", "The values leave out spin–orbit coupling."], "structure": {"cell": {"a": 3.129, "b": 11.186, "c": 8.466}, "sites": [["Ti", "4c", 0, 0.0285, 0.25], ["Ti", "8f", 0, 0.379, 0.0362], ["Sn", "4c", 0, 0.7432, 0.25], ["O", "4a", 0, 0, 0]], "relaxed_in": "r²SCAN", "starting_structure": "a calculated one from the Open Quantum Materials Database"}, "values": {"mean_charges_e": {"Ti": 1.04, "Sn": -1.6, "O": -1.52}, "charges_of_unlike_sites_e": {"Ti1": 0.91, "Ti2": 1.11}, "mean_basin_volumes_Å3": {"Ti": 12.1, "Sn": 27.5, "O": 10.2}}, "ground_state": {"method": "r²SCAN", "program": "our DFT code", "energy_above_hull_meV_per_atom": 59, "magnetic_order": "none"}, "run_times": {"this_property": ["Our DFT code, r²SCAN single point with Bader charges (10 atoms, 648 k-points): 27 s on 4 vCPUs (AMD EPYC)."]}}